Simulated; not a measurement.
{"formula": "CuInSe2", "space_group": "I-42d", "property": "relaxed structure and ground state", "method": {"name": "SCAN", "program": "VASP 6.6.1", "in_general": "The crystal is relaxed with density functional theory in VASP, a plane-wave PAW code, using SCAN, a meta-GGA functional, with spin. DFT starts from a learned potential's guess (PET-MAD or PET-OMat) where that lies near the starting structure, and from the starting structure too where the guess goes far. A few collinear magnetic orders are tried wherever a moment survives, and the relaxation keeps the starting symmetry unless such an order lowers it. All this is at 0 K, for perfectly ordered crystals, without zero-point energy, spin–orbit coupling, a Hubbard U or long-range dispersion forces. VASP gives the energies, forces and stresses, and our own optimiser moves the atoms and the cell, with the stress corrected for the finite cutoff."}, "values": {"volume_Å3_per_atom": 24.4, "density_g_per_cm3": 5.72, "formation_energy_eV_per_atom": -0.504, "band_gap_eV": 0.0, "magnetic_order": "none"}, "structure": {"cell": {"a": 5.791, "c": 11.639}, "sites": [["Cu", "4a", 0, 0, 0], ["In", "4b", 0, 0, 0.5], ["Se", "8d", 0.2187, 0.25, 0.125]], "relaxed_in": "SCAN", "starting_structure": "a measured one from the Crystallography Open Database", "before_relaxation": {"space_group": "I-42d", "cell": {"a": 5.784, "c": 11.621}, "sites": [["Cu", "4a", 0, 0, 0], ["In", "4b", 0, 0, 0.5], ["Se", "8d", 0.2274, 0.25, 0.125]]}}, "measured": ["Measured at 293 K: a = 5.784 Å and c = 11.621 Å (Souilah et al., Journal of Solid State Chemistry, 2010; COD 1563481). The relaxed volume is 0.4% larger. In the measured cell, the relaxed fractional coordinates put every atom within 0.05 Å of its measured place."], "notes_on_the_results": {"notes": ["Relaxed CuInSe₂: space group I-42d, 8 atoms in the primitive cell, 24.40 Å³ per atom, 5.72 g/cm³", "Neighbours: Cu has 4 Se at 2.41 Å [CuSe₄ tetrahedron]. In has 4 Se at 2.62 Å [InSe₄ tetrahedron]. Se has 2 Cu at 2.41 Å and 2 In at 2.62 Å.", "Formation energy: −0.504 eV per atom, from fcc Cu (space group Fm-3m), tetragonal In (space group I4/mmm) and trigonal Se (space group P3_121).", "Magnetism: no moments. No lower state came from starting with parallel spins.", "Band gap (SCAN): none, or under 0.05 eV, as the valence and conduction bands touch or nearly do. They are at most 0.01 eV apart, and the search goes no further. The density of states at the Fermi level, averaged over about 0.1 eV, is under 0.02 per eV per atom."]}, "run_times": {"this_calculation": ["VASP, SCAN single point, 4 runs (8 atoms): from 2.5 min (147 k-points, light settings) to 4.8 min (147 k-points, spin-polarised, light settings) on 4 vCPUs, summing to 16 min.", "The learned potential PET-OMat, finite-difference Hessian to precondition DFT's relaxation (8 atoms): 10 s on 4 vCPUs (AMD EPYC).", "VASP, SCAN relaxation (8 atoms, 5×5×5 k-mesh, 3 steps): 7.4 min on 16 vCPUs (AMD EPYC).", "VASP, SCAN single point with band energies (8 atoms, 245 k-points, bands at 256 k-points): 15 min on 16 vCPUs (AMD EPYC).", "Together these used 7.1 vCPU-hours."]}}